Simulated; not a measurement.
{"formula": "MnGeS3", "space_group": "P2_1/c", "property": "orbital make-up of the electronic states", "method": {"name": "r²SCAN+rVV10, with Löwdin's projections of the states", "program": "our DFT code", "known_error": "In our tests on 61 crystals, our DFT code and VASP agreed within 0.05 eV on a centre and 1 point on a share nine times in ten, but another choice of orbitals often changes a share by 10 to 60% of itself, and typically moves a centre by 0.1 eV, or by 0.3 for an early metal's d and 0.7 for a metal's p."}, "notes": ["Our DFT code projects the states on free atoms' orbitals, made orthogonal by Löwdin's method, and our own script averages over energy, so counts and shares are approximate.", "A shell's centre is the mean energy of the middle 80% of its filled states, over all its element's atoms, and its marks are the means around their 10% and 90% points. Its count includes its share of the bonds, so a formally empty shell has one too.", "Energies are from the valence-band top, and states are counted down to −12 eV, or −17 for Ge 4s, Ge 4p and S 3p. A shell may have gaps between its marks, so its centre is a mean and needn't be a level. Weight in a distant band can pull a mark far out, and the centre too.", "The shares of the highest filled and the lowest empty state are means over any states that are degenerate with them. Those within 0.3 eV can differ, since a flatter band nearby can outweigh that state.", "The rest of the states lies in shells that aren't named, such as most elements' outer s, or in no orbital, as between the atoms. Most metals' empty p shells aren't projected on, so their neighbours' counts and shares take in part of that weight.", "The remaining notes are on the crystal's structure and ground state.", "A non-collinear magnetic order, of which none was calculated, may be lower.", "Without a U, the gap in r²SCAN+rVV10 of a compound with moments on an open d shell can be several times too narrow.", "r²SCAN+rVV10 can choose the wrong magnetic order, or give one to a crystal that really has none."], "caution": "The crystal's structure or ground state is in some doubt; see the notes after the results.", "values": {"filled_shells": {"Mn 3d": {"electrons_per_atom": 5.3, "centre_eV": -2.8, "lower_mark_eV": -4.3, "upper_mark_eV": -0.9}, "Ge 4s": {"electrons_per_atom": 1.2, "centre_eV": -10.71, "lower_mark_eV": -15.1, "upper_mark_eV": -6.6}, "Ge 4p": {"electrons_per_atom": 2.2, "centre_eV": null, "lower_mark_eV": null, "upper_mark_eV": -3.0}, "S 3p": {"electrons_per_atom": 4.7, "centre_eV": -3.12, "lower_mark_eV": -6.0, "upper_mark_eV": -1.1}}, "shares_within_0.3_eV_of_the_valence_band_top_percent": {"S 3p": 61, "Mn 3d": 34, "Ge 4p": 1, "the rest": 4}, "shares_within_0.3_eV_of_the_conduction_band_bottom_percent": {"Mn 3d": 36, "S 3p": 27, "Ge 4s": 19, "Ge 4p": 5, "the rest": 13}, "shares_of_the_highest_filled_state_percent": {"S 3p": 64, "Mn 3d": 31, "Ge 4p": 1, "Ge 4s": 1, "the rest": 3}, "shares_of_the_lowest_empty_state_percent": {"Mn 3d": 34, "S 3p": 28, "Ge 4s": 20, "Ge 4p": 3, "the rest": 13}}, "structure": {"cell": {"a": 8.57, "b": 8.349, "c": 6.698, "beta": 93.41}, "sites": [["Mn", "4e", 0.011, 0.066, 0.2147], ["Ge", "4e", 0.3041, 0.6971, 0.4934], ["S", "4e", 0.0816, 0.6631, 0.9577], ["S", "4e", 0.2148, 0.0532, 0.9764], ["S", "4e", 0.4651, 0.7544, 0.7534]], "relaxed_in": "r²SCAN+rVV10", "starting_structure": "a calculated one from the Open Quantum Materials Database"}, "ground_state": {"method": "r²SCAN+rVV10", "program": "our DFT code", "energy_above_hull_meV_per_atom": 62, "magnetic_order": "antiferromagnetic"}, "notes_on_the_results": {"notes": ["Part of Ge 4p lies far down, among the s bands, which pull its lower mark down to −13.5 eV, and can pull its centre too, which comes out at −7.01 eV, so neither is given as a value.", "The remaining notes are on the crystal's structure and ground state.", "The crystal's relaxation moved far from the starting structure."]}, "run_times": {"this_property": ["Our DFT code, r²SCAN+rVV10 single point with density of states (40 atoms, 36 k-points, 252-point k-mesh for the density of states, spin-polarised): 5.3 min on 16 vCPUs (AMD EPYC)."]}}